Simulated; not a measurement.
{"formula": "LaRhSb2", "space_group": "P4/nmm", "property": "Bader charges", "method": {"name": "r²SCAN+rVV10, with Bader's analysis of the density", "program": "our DFT code", "known_error": "In our tests on over 100 crystals, our DFT code's and VASP's mean charges of an element differed by 0.01 e in the median, and by about 0.3 e at most, in perchlorates, where our DFT code's match a calculation with all the electrons."}, "notes": ["Sites are numbered by element in the order of the structure's list, and are given only where an element's atoms differ by 0.05 e or more.", "A Bader charge is not an oxidation state: in a salt it's usually smaller, and in an alloy it also counts how the atoms share the space.", "Our own script averages the atoms' charges, and gives any maximum of the density on a bond between two like atoms of a non-metal or metalloid to those atoms.", "Electrons between the atoms, as in an electride, count as an atom's unless the density has a maximum there.", "The values leave out spin–orbit coupling.", "The remaining notes are on the crystal's structure and ground state.", "The magnetic orders were compared without spin–orbit coupling, which is strong on Rh, and can change which is lowest."], "caution": "The crystal's structure or ground state is in some doubt; see the notes after the results.", "structure": {"origin_choice": 2, "cell": {"a": 4.405, "c": 10.318}, "sites": [["La", "2c", 0.25, 0.25, 0.2519], ["Rh", "2a", 0.75, 0.25, 0], ["Sb", "2b", 0.75, 0.25, 0.5], ["Sb", "2c", 0.25, 0.25, 0.8603]], "relaxed_in": "r²SCAN+rVV10", "starting_structure": "a calculated one from the Alexandria database"}, "values": {"mean_charges_e": {"La": 1.51, "Rh": -0.66, "Sb": -0.43}, "charges_of_unlike_sites_e": {"Sb1": -0.61, "Sb2": -0.24}, "mean_basin_volumes_Å3": {"La": 22.4, "Rh": 19.6, "Sb": 29.1}}, "ground_state": {"method": "r²SCAN+rVV10", "program": "our DFT code", "energy_above_hull_meV_per_atom": 77, "magnetic_order": "ferromagnetic", "kind_of_order_is_decided_in_this_method": false}, "notes_on_the_results": {"notes": ["The remaining notes are on the crystal's structure and ground state.", "The magnetic order is undecided, since the lowest states are too close to rank with confidence. DFT often gives a metal weak moments that the real one lacks, so this one's may not be real."]}, "run_times": {"this_property": ["Our DFT code, r²SCAN+rVV10 single point with Bader charges (8 atoms, 512 k-points, spin-polarised): 45 s on 16 vCPUs (AMD EPYC)."]}}